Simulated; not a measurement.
{"material": "amorphous Sb₃₉Ge₁₇Te₄₄", "family": "selector and phase-change alloys", "design": {"base": "Te", "second": "Sb", "second_percent": 39, "third": "Ge", "third_percent": 17, "fourth": null, "fourth_percent": 0}, "nominal_atomic_percent": {"Ge": 17.0, "Sb": 39.0, "Te": 44.0}, "method": "One cell of this glass, which learned potentials quenched from the melt and DFT then relaxed. One cell's values scatter about the glass's. The melts were cooled under a load, which was chosen to bring six trial glasses near their measured densities. So fast a quench leaves more disorder than a real glass has, and the composition may really crystallise or unmix. VASP then calculated the cells in r²SCAN+rVV10 at one k-point, without spin. A cell counts as relaxed if no force is over 0.15 eV/Å. A learned potential proposes how the ions follow a strain or a field, and directions in which it slides are pinned. That can leave one cell's modulus a fifth too high. The moduli are Voigt's averages, an upper bound. Neighbours are counted within 0.4 Å of the sum of their covalent radii but not across four-membered rings, and their means are over the atoms. The mean bond length averages each kind of bond's median. The formation energy is from the elements' crystals and molecules, whose runs had their own cutoff and k-meshes, with no correction. The electrons' responses are plain r²SCAN's. The spectrum is of independent electrons on a finer mesh, with the empty bands raised by HSE06's shift. Tauc's line is fitted where α is 100,000 to 400,000 per cm. The index is at 1550 nm, from that spectrum alone. The index leaves out the defects' absorption, below the Tauc gap or under 0.25 eV in r²SCAN. A nearly gapless cell's index can be a fifth from the others'.", "check_against_measurements": {"summary": "Against measurements on chalcogenide films and glasses, this method's mean error, and its root-mean-square error in a change, were: density 3% low and 4% (32 cases, and 1 with no value); Young's modulus 14% low and 20% (32 cases); index 7% high and 11% (18 cases); dielectric constant κ 4% high and 24% (8 cases, and 2 with no value); Tauc gap 22% low and 29% (27 cases). Over amorphous materials of all sorts, they were 1% high and 2% for 50 bond lengths, and 1% high and 13% for 53 coordination numbers. Between like materials the Tauc gap did no better than predicting no change. There were too few cases to judge dielectric constant κ. No formation energy or thermal conductivity was compared.", "properties": {"density": {"bar": "met", "least_change_taken_as_resolved": "10%"}, "Young's modulus": {"bar": "missed, with an error in a change of 20%, against a bar of 13% and 44% for predicting no change", "least_change_taken_as_resolved": "22%"}, "refractive index": {"bar": "missed, with an error in a change of 11%, against a bar of 3.5% and 22% for predicting no change", "least_change_taken_as_resolved": "13%"}, "mean bond length": {"bar": "missed, with an error in a change of 2.7% among films, against a bar of 2% and 22% for predicting no change", "least_change_taken_as_resolved": "4%"}, "mean coordination number": {"bar": "missed, with an error in a change of 13% (15% among films), against a bar of 10% and 69% for predicting no change", "least_change_taken_as_resolved": "17%"}}, "failed": {"Tauc gap, between like materials": "an error in a change of 29%, against a bar of 9% and 24% for predicting no change"}}, "atoms_in_the_cell": {"Ge": 17, "Sb": 40, "Te": 45}, "density_g_per_cm3": 5.867, "youngs_modulus_gpa": 25.699, "mean_coordination": 2.961, "mean_bond_length_angstrom": 2.85, "formation_energy_ev_per_atom": 0.051, "bulk_modulus_gpa": 20.995, "shear_modulus_gpa": 9.915, "failures": [], "structure_from_the_learned_potential": {"cubic_cell_side_angstrom": 14.744, "positions_angstrom": {"Ge": [[5.315, 8.326, 14.225], [0.201, 0.408, 4.702], [9.379, 0.003, 1.514], [2.734, 0.428, 7.278], [3.18, 9.513, 14.735], [13.956, 1.014, 12.26], [7.841, 8.051, 4.834], [10.418, 5.293, 3.853], [7.097, 3.932, 6.885], [5.675, 0.721, 0.436], [14.211, 8.415, 12.92], [5.062, 2.222, 10.17], [4.393, 13.45, 14.577], [11.342, 8.492, 4.403], [5.996, 11.938, 13.063], [6.004, 4.69, 12.595], [8.697, 0.954, 8.055]], "Sb": [[14.744, 10.729, 14.358], [4.827, 10.541, 6.004], [5.697, 7.212, 11.769], [12.816, 8.027, 8.913], [11.443, 13.479, 2.768], [12.762, 5.89, 11.471], [13.101, 2.316, 1.769], [4.743, 2.473, 4.04], [4.512, 9.209, 9.858], [6.426, 11.85, 2.744], [13.765, 9.678, 2.127], [2.261, 7.297, 9.55], [0.664, 13.571, 1.188], [5.893, 13.096, 5.325], [6.167, 8.384, 7.469], [8.434, 8.163, 11.763], [3.616, 12.08, 1.963], [9.713, 12.944, 10.273], [11.447, 11.219, 8.759], [13.172, 6.942, 0.631], [0.649, 4.732, 11.16], [0.174, 6.928, 5.568], [1.161, 11.382, 7.582], [8.923, 10.057, 7.825], [7.42, 1.141, 13.142], [6.982, 4.481, 0.35], [1.279, 5.963, 1.044], [4.329, 6.564, 6.083], [6.778, 5.769, 8.929], [10.413, 8.096, 0.096], [2.001, 13.348, 11.182], [11.771, 13.27, 6.705], [2.074, 11.164, 4.832], [14.335, 2.348, 9.865], [2.251, 8.354, 6.883], [12.364, 4.485, 13.961], [7.666, 12.647, 8.194], [12.125, 11.757, 13.658], [12.779, 14.529, 0.368], [9.422, 2.799, 4.009]], "Te": [[3.161, 13.911, 4.414], [3.836, 4.937, 8.383], [14.267, 12.269, 3.713], [9.633, 3.266, 7.017], [0.175, 9.363, 10.43], [9.918, 2.526, 1.015], [11.353, 1.834, 12.281], [12.277, 1.491, 4.415], [2.277, 0.034, 13.648], [5.581, 9.146, 3.531], [9.412, 5.777, 13.489], [9.48, 6.924, 9.427], [7.611, 3.631, 10.783], [12.933, 5.541, 3.137], [3.759, 12.017, 8.534], [0.41, 3.635, 13.876], [6.972, 0.329, 2.687], [1.175, 1.494, 2.273], [7.299, 9.93, 14.634], [1.152, 2.549, 6.29], [3.565, 10.758, 12.397], [7.512, 10.785, 10.644], [5.2, 6.441, 1.276], [8.92, 6.943, 2.48], [10.429, 6.587, 6.111], [5.721, 1.688, 7.035], [2.396, 4.223, 4.401], [5.901, 14.532, 11.199], [4.428, 2.943, 1.055], [9.358, 10.328, 4.914], [6.731, 4.565, 4.283], [13.875, 13.218, 11.2], [13.338, 9.296, 6.205], [11.417, 9.317, 12.265], [8.813, 13.58, 13.982], [3.83, 3.382, 12.34], [9.055, 13.991, 5.916], [1.496, 8.36, 2.932], [2.37, 1.221, 9.884], [10.706, 11.033, 1.392], [11.53, 3.64, 10.138], [14.064, 5.609, 8.101], [2.062, 7.333, 13.456], [11.33, 0.319, 8.849], [0.165, 14.09, 7.488]]}}, "structure_relaxed_by_dft": {"cubic_cell_side_angstrom": 14.967, "positions_angstrom": {"Ge": [[5.281, 8.547, 14.403], [0.044, 0.652, 4.75], [9.474, 14.85, 1.495], [2.806, 0.075, 7.591], [3.016, 9.6, 14.843], [14.014, 0.988, 12.351], [7.806, 8.273, 4.995], [10.599, 5.341, 3.935], [7.317, 4.025, 7.147], [5.812, 0.832, 0.365], [14.378, 8.583, 13.094], [5.324, 2.354, 10.395], [4.47, 13.777, 14.774], [11.428, 8.597, 4.479], [5.848, 12.177, 13.141], [6.067, 4.759, 12.813], [8.854, 1.022, 8.258]], "Sb": [[0.018, 10.94, 14.462], [4.928, 11.027, 6.335], [5.809, 7.359, 11.961], [13.051, 8.236, 9.07], [11.589, 13.523, 2.682], [13.26, 5.798, 11.651], [13.016, 2.283, 1.785], [4.746, 2.689, 4.014], [4.692, 9.193, 9.958], [6.494, 12.212, 2.92], [14.074, 9.853, 2.064], [2.41, 7.299, 9.608], [0.527, 13.871, 1.187], [5.593, 13.627, 5.33], [6.29, 8.287, 7.546], [8.565, 8.276, 11.952], [3.746, 12.329, 1.924], [9.957, 13.272, 10.362], [11.527, 11.376, 8.823], [13.356, 6.798, 0.556], [0.913, 4.57, 11.331], [0.123, 7.114, 5.714], [1.089, 11.691, 7.82], [8.979, 10.234, 8.082], [7.692, 1.168, 13.366], [7.217, 4.699, 0.299], [1.462, 6.131, 1.058], [4.314, 6.764, 6.028], [6.838, 5.9, 9.102], [10.631, 7.992, 0.182], [2.009, 13.568, 11.509], [11.737, 13.344, 6.708], [2.24, 11.148, 5.198], [14.704, 2.29, 9.958], [2.267, 8.531, 7.003], [12.824, 4.323, 14.085], [7.77, 12.823, 8.456], [12.285, 11.841, 13.759], [12.844, 14.751, 0.313], [9.596, 2.824, 4.123]], "Te": [[2.913, 13.901, 4.308], [3.885, 5.006, 8.24], [14.457, 12.257, 3.606], [9.867, 3.28, 7.092], [0.24, 9.433, 10.582], [10.021, 2.441, 1.038], [11.354, 1.787, 12.039], [12.24, 1.44, 4.447], [2.297, 0.117, 13.917], [5.608, 9.488, 3.827], [9.573, 5.843, 13.648], [9.514, 6.989, 9.655], [7.723, 3.666, 11.083], [13.097, 5.581, 3.135], [3.653, 12.487, 8.782], [0.652, 3.636, 14.062], [7.09, 0.343, 2.628], [0.994, 1.552, 2.284], [7.073, 10.375, 14.865], [1.182, 2.617, 6.25], [3.512, 10.833, 12.473], [7.781, 10.978, 10.918], [5.493, 6.723, 1.321], [9.193, 7.118, 2.596], [10.66, 6.625, 6.19], [6.133, 1.768, 7.597], [2.393, 4.272, 4.351], [6.151, 14.894, 11.341], [4.562, 3.082, 1.115], [9.467, 10.421, 5.115], [6.772, 4.623, 4.544], [14.143, 13.418, 11.288], [13.506, 9.428, 6.37], [11.692, 9.361, 12.469], [8.812, 13.674, 14.222], [3.978, 3.255, 12.86], [9.043, 14.159, 6.114], [1.573, 8.474, 2.844], [2.492, 1.182, 10.081], [10.954, 11.103, 1.29], [11.926, 3.76, 10.14], [14.286, 5.798, 8.226], [2.031, 7.37, 13.616], [11.691, 0.188, 8.875], [0.174, 14.398, 7.484]]}}, "run_times": ["melt and quench on a learned NEP in LAMMPS, and an anneal on PET-MAD-S 1.6, 6 runs (98 to 102 atoms): 743 to 1,766 s each on 4 vCPUs (AMD EPYC, Intel Xeon).", "r²SCAN+rVV10 relaxation in VASP, 4 runs (98 to 102 atoms): 572 to 915 s each on 16 vCPUs (AMD EPYC, Intel Xeon).", "r²SCAN response to a field in VASP (98 atoms): 4,347 s on 16 vCPUs (AMD EPYC).", "r²SCAN+rVV10 force constants in VASP (98 atoms): 513 s on 16 vCPUs (AMD EPYC).", "r²SCAN+rVV10 elastic constants in VASP, 4 runs (98 to 102 atoms): 1,134 to 1,541 s each on 16 vCPUs (AMD EPYC).", "HSE06 levels in VASP, 3 runs (98 to 102 atoms): 146 to 266 s each on 16 vCPUs (AMD EPYC, Intel Xeon).", "r²SCAN optical spectrum in VASP, 3 runs (98 to 102 atoms): 546 to 795 s each on 16 vCPUs (AMD EPYC, Intel Xeon).", "r²SCAN response to a field in VASP, with no result, 2 runs: 61 to 83 s each on 16 vCPUs (AMD EPYC, Intel Xeon)."]}